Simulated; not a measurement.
{"material": "amorphous Si₂₅Ge₁₈Sb₈Se₄₉", "family": "infrared chalcogenide glasses", "design": {"base": "Se", "second": "Si", "second_percent": 25, "third": "Sb", "third_percent": 8, "fourth": "Ge", "fourth_percent": 18}, "nominal_atomic_percent": {"Ge": 18.0, "Sb": 8.0, "Se": 49.0, "Si": 25.0}, "method": "One cell of this glass, which learned potentials quenched from the melt and DFT then relaxed. One cell's values scatter about the glass's. The melts were cooled under a load, which was chosen to bring six trial glasses near their measured densities. So fast a quench leaves more disorder than a real glass has, and the composition may really crystallise or unmix. VASP then calculated the cells in r²SCAN+rVV10 at one k-point, without spin. A cell counts as relaxed if no force is over 0.15 eV/Å. A learned potential proposes how the ions follow a strain or a field, and directions in which it slides are pinned. That can leave one cell's modulus a fifth too high. The moduli are Voigt's averages, an upper bound. Neighbours are counted within 0.4 Å of the sum of their covalent radii but not across four-membered rings, and their means are over the atoms. The mean bond length averages each kind of bond's median. The formation energy is from the elements' crystals and molecules, whose runs had their own cutoff and k-meshes, with no correction. The electrons' responses are plain r²SCAN's. The spectrum is of independent electrons on a finer mesh, with the empty bands raised by HSE06's shift. Tauc's line is fitted where α is 100,000 to 400,000 per cm. The index is at 1550 nm, from that spectrum alone. The index leaves out the defects' absorption, below the Tauc gap or under 0.25 eV in r²SCAN. A nearly gapless cell's index can be a fifth from the others'.", "check_against_measurements": {"summary": "Against measurements on chalcogenide films and glasses, this method's mean error, and its root-mean-square error in a change, were: density 3% low and 4% (32 cases, and 1 with no value); Young's modulus 14% low and 20% (32 cases); index 7% high and 11% (18 cases); dielectric constant κ 4% high and 24% (8 cases, and 2 with no value); Tauc gap 22% low and 29% (27 cases). Over amorphous materials of all sorts, they were 1% high and 2% for 50 bond lengths, and 1% high and 13% for 53 coordination numbers. Between like materials the Tauc gap did no better than predicting no change. There were too few cases to judge dielectric constant κ. No formation energy or thermal conductivity was compared.", "properties": {"density": {"bar": "met", "least_change_taken_as_resolved": "10%"}, "Young's modulus": {"bar": "missed, with an error in a change of 20%, against a bar of 13% and 44% for predicting no change", "least_change_taken_as_resolved": "22%"}, "refractive index": {"bar": "missed, with an error in a change of 11%, against a bar of 3.5% and 22% for predicting no change", "least_change_taken_as_resolved": "13%"}, "mean bond length": {"bar": "missed, with an error in a change of 2.7% among films, against a bar of 2% and 22% for predicting no change", "least_change_taken_as_resolved": "4%"}, "mean coordination number": {"bar": "missed, with an error in a change of 13% (15% among films), against a bar of 10% and 69% for predicting no change", "least_change_taken_as_resolved": "17%"}}, "failed": {"Tauc gap, between like materials": "an error in a change of 29%, against a bar of 9% and 24% for predicting no change"}}, "atoms_in_the_cell": {"Ge": 18, "Sb": 8, "Se": 49, "Si": 25}, "density_g_per_cm3": 4.012, "youngs_modulus_gpa": 26.142, "mean_coordination": 2.96, "mean_bond_length_angstrom": 2.405, "formation_energy_ev_per_atom": -0.216, "static_dielectric_constant": 11.197, "refractive_index": 2.821, "tauc_gap_ev": 1.464, "bulk_modulus_gpa": 18.456, "shear_modulus_gpa": 10.342, "electronic_dielectric_constant": 7.715, "hse06_gap_between_levels_at_gamma_ev": 0.817, "failures": [], "structure_from_the_learned_potential": {"cubic_cell_side_angstrom": 14.258, "positions_angstrom": {"Ge": [[6.146, 9.735, 0.873], [13.451, 6.356, 6.979], [9.203, 12.587, 6.304], [8.87, 0.325, 7.638], [14.2, 8.461, 9.913], [5.368, 12.523, 5.125], [2.982, 11.363, 6.018], [11.351, 0.804, 7.684], [8.361, 0.512, 3.139], [5.08, 0.715, 5.777], [11.56, 4.586, 7.01], [10.405, 3.868, 1.457], [7.308, 1.795, 6.423], [9.527, 14.228, 1.059], [11.632, 11.793, 9.626], [5.311, 0.913, 10.087], [4.636, 13.996, 8.011], [7.833, 12.587, 4.227]], "Sb": [[9.435, 10.211, 7.481], [7.907, 13.678, 9.885], [8.865, 2.792, 4.482], [6.632, 3.15, 10.495], [12.263, 10.682, 7.175], [8.99, 1.577, 11.409], [9.064, 11.049, 10.22], [14.12, 6.973, 4.353]], "Se": [[8.58, 10.883, 2.701], [9.742, 5.945, 6.227], [13.857, 13.107, 0.006], [0.865, 13.152, 9.031], [10.026, 7.91, 12.026], [2.429, 4.635, 11.452], [5.679, 6.005, 2.357], [1.34, 0.266, 5.265], [12.917, 10.301, 11.342], [1.295, 5.919, 0.567], [12.32, 0.386, 11.43], [11.28, 2.493, 5.747], [6.329, 13.064, 13.236], [4.348, 7.343, 9.739], [0.2, 2.505, 13.291], [3.102, 1.957, 9.577], [13.776, 4.452, 3.82], [6.165, 12.187, 7.408], [2.734, 13.488, 12.289], [8.099, 3.828, 0.036], [2.87, 2.851, 2.891], [2.709, 9.042, 6.684], [10.707, 4.185, 9.214], [5.609, 5.124, 7.018], [12.284, 7.93, 8.405], [1.49, 9.377, 1.797], [2.98, 13.002, 2.196], [2.403, 6.487, 4.209], [10.138, 11.411, 13.474], [5.902, 6.525, 13.157], [13.86, 3.056, 9.404], [4.611, 2.208, 13.596], [12.044, 11.563, 2.748], [11.458, 4.895, 13.764], [0.897, 11.116, 4.797], [6.238, 1.567, 2.574], [13.594, 6.327, 11.393], [2.31, 8.34, 12.468], [8.94, 7.149, 1.353], [4.114, 10.686, 13.932], [6.245, 8.904, 7.278], [7.995, 6.628, 9.596], [1.293, 6.067, 8.183], [3.73, 10.851, 9.792], [11.61, 13.173, 5.987], [12.653, 1.153, 2.746], [12.251, 8.468, 0.414], [2.317, 3.421, 6.31], [4.918, 9.877, 3.102]], "Si": [[7.931, 0.438, 13.556], [4.223, 9.152, 8.361], [13.444, 13.324, 2.237], [14.213, 1.642, 11.202], [10.183, 11.967, 1.469], [2.572, 7.863, 0.452], [11.292, 1.552, 0.897], [3.338, 10.756, 1.773], [2.883, 12.375, 8.263], [10.615, 6.968, 14.031], [4.781, 0.246, 12.338], [1.356, 6.304, 12.6], [1.77, 4.298, 4.275], [7.101, 3.615, 7.949], [7.166, 5.858, 0.657], [12.901, 0.82, 13.618], [0.68, 4.927, 10.042], [6.108, 6.9, 8.359], [6.629, 2.022, 0.386], [1.147, 13.001, 3.562], [1.79, 0.381, 10.522], [3.048, 1.764, 4.918], [4.938, 7.587, 0.783], [8.891, 5.077, 8.178], [11.349, 9.555, 12.886]]}}, "structure_relaxed_by_dft": {"cubic_cell_side_angstrom": 14.155, "positions_angstrom": {"Ge": [[6.151, 9.728, 0.814], [13.286, 6.37, 6.94], [9.224, 12.444, 6.216], [8.884, 0.237, 7.621], [14.078, 8.474, 9.847], [5.351, 12.365, 5.054], [2.966, 11.295, 5.973], [11.382, 0.723, 7.601], [8.297, 0.515, 3.127], [5.034, 0.678, 5.695], [11.483, 4.543, 6.932], [10.389, 3.842, 1.469], [7.304, 1.713, 6.41], [9.446, 14.126, 1.043], [11.507, 11.645, 9.558], [5.387, 0.813, 10.014], [4.639, 13.914, 7.951], [7.789, 12.496, 4.207]], "Sb": [[9.372, 10.002, 7.213], [7.891, 13.445, 9.873], [8.838, 2.764, 4.479], [6.631, 3.095, 10.503], [12.235, 10.35, 7.209], [8.993, 1.534, 11.339], [8.933, 10.72, 9.966], [13.952, 7.056, 4.298]], "Se": [[8.53, 10.744, 2.712], [9.63, 5.889, 6.144], [13.769, 13.006, 0.01], [0.84, 13.027, 8.923], [9.992, 7.846, 11.913], [2.409, 4.606, 11.343], [5.632, 5.971, 2.365], [1.259, 0.339, 5.239], [12.897, 10.292, 11.334], [1.333, 5.879, 0.582], [12.308, 0.294, 11.313], [11.274, 2.444, 5.672], [6.276, 12.933, 13.22], [4.245, 7.278, 9.712], [0.221, 2.516, 13.163], [3.135, 1.941, 9.392], [13.594, 4.526, 3.776], [6.18, 12.061, 7.345], [2.698, 13.38, 12.131], [8.063, 3.793, 0.03], [2.803, 2.916, 2.872], [2.56, 9.026, 6.723], [10.649, 4.193, 9.168], [5.485, 4.935, 7.059], [12.052, 7.844, 8.472], [1.461, 9.389, 1.819], [2.957, 13.021, 2.194], [2.33, 6.525, 4.245], [10.04, 11.346, 13.337], [5.838, 6.495, 13.062], [13.754, 3.051, 9.264], [4.538, 2.185, 13.517], [11.938, 11.463, 2.727], [11.381, 4.818, 13.622], [0.865, 11.067, 4.773], [6.202, 1.666, 2.612], [13.48, 6.311, 11.313], [2.27, 8.327, 12.402], [8.907, 7.084, 1.357], [4.057, 10.668, 13.812], [6.097, 8.739, 7.132], [7.879, 6.579, 9.544], [1.241, 6.091, 8.088], [3.774, 10.822, 9.745], [11.606, 13.043, 5.899], [12.575, 1.159, 2.733], [12.188, 8.414, 0.429], [2.227, 3.433, 6.297], [4.95, 9.972, 3.116]], "Si": [[7.857, 0.436, 13.45], [4.155, 9.082, 8.33], [13.333, 13.217, 2.225], [14.125, 1.652, 11.077], [10.083, 11.855, 1.44], [2.569, 7.863, 0.492], [11.222, 1.541, 0.882], [3.315, 10.774, 1.764], [2.898, 12.319, 8.208], [10.568, 6.903, 13.924], [4.744, 0.22, 12.254], [1.35, 6.274, 12.515], [1.686, 4.337, 4.273], [7.075, 3.524, 7.963], [7.106, 5.809, 0.656], [12.828, 0.822, 13.494], [0.649, 4.919, 9.949], [5.973, 6.79, 8.309], [6.565, 2.014, 0.4], [1.122, 12.95, 3.552], [1.798, 0.411, 10.365], [2.992, 1.806, 4.887], [4.93, 7.609, 0.802], [8.814, 5.046, 8.123], [11.291, 9.499, 12.792]]}}, "run_times": ["melt and quench on a learned NEP in LAMMPS, and an anneal on PET-MAD-S 1.6, 6 runs (100 atoms): 1,028 to 1,376 s each on 4 vCPUs (AMD EPYC).", "r²SCAN+rVV10 relaxation in VASP, 6 runs (100 atoms): 371 to 1,507 s each on 16 vCPUs (AMD EPYC).", "r²SCAN response to a field in VASP, 4 runs (100 atoms): 1,660 to 2,665 s each on 16 vCPUs (AMD EPYC).", "r²SCAN+rVV10 force constants in VASP, 4 runs (100 atoms): 418 to 1,001 s each on 16 vCPUs (AMD EPYC, Intel Xeon).", "r²SCAN+rVV10 elastic constants in VASP, 6 runs (100 atoms): 742 to 3,528 s each on 16 vCPUs (AMD EPYC, Intel Xeon).", "HSE06 levels in VASP, 4 runs (100 atoms): 114 to 172 s each on 16 vCPUs (AMD EPYC, Intel Xeon).", "r²SCAN optical spectrum in VASP, 4 runs (100 atoms): 503 to 1,012 s each on 16 vCPUs (AMD EPYC)."]}